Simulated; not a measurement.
{"what": "The passage of one Ta atom through monolayer InSe with one Se vacancy in the upper face.", "series": ["Metals through monolayer InSe with one Se vacancy in the upper face (the metal changes)", "Ta through openings in monolayer InSe (the opening changes)", "Ta through sheets with one chalcogen vacancy in the upper face (the sheet changes)"], "method": "Plane-wave PAW DFT in our DFT code, with a smooth cutoff about 450 eV, Gaussian smearing of 0.01 eV, a dipole correction and a search for lower electronic states at each minimum and top. Structures, and every value that names no other method, are from r²SCAN+rVV10 on Γ alone, at its own lattice constant. The values of HSE06+rVV10, rev-vdW-DF2, RPBE are single points at those structures, and not their own minima or saddles. HSE06's rVV10 has our DFT code's own fitted damping. RPBE has no dispersion. Each value under energies includes the change that r²SCAN+rVV10 gave on a Γ-centred 3×3 k-mesh. The periodic cell is neutral, with one guest, and the sheet free-standing, with no substrate, metal film or field. Energies are static, with no zero-point or thermal terms, and with collinear spin and no spin–orbit coupling.", "search": "The learned potential PET-MAD-S 1.6 proposed the structures: it dropped the atom on up to ten spots of each face (or of one, where they're alike) and put it at 16 random places in the sheet, all within 2.9 Å of the defect's middle, and relaxed 12 ways through, of which 1 had its minima relaxed in DFT. The minima and tops given here were then relaxed in r²SCAN+rVV10, with every atom free and the cell fixed, the tops by a climbing elastic band. The atom was also dropped into the widest channel in r²SCAN+rVV10 itself. The path is the lowest over all those hops, which may be joined through copies by symmetry. Hops that looked far lower than the highest weren't climbed. No path was tried on which the atom stays behind in place of one of the sheet's, so a lower route may exist. The landings and the path were chosen on the coarser k-mesh. In choosing the deepest minimum, one more within 0.15 eV of the lowest was also compared on the finer one.", "lab_check": "The barriers are unchecked, as we found no measured one for a metal's passage through a known opening. Against related measurements, mostly on supported sheets or bulk crystals, r²SCAN+rVV10 missed two of our marks. Taking a top under the free atom's energy plus 0.3 eV as passable, it gave 4 of 5 reported outcomes (3 of them inferred with DFT's help), but not the only one that was blocked, Au at bilayer silica. For K on graphene it gave a binding 46% (0.46 eV) stronger, and a height just over 7% lower, than those on graphite, against marks of 25% and 7%. It met our marks on 6 bond lengths in graphene's holes (1.2% off on average; 4 are EXAFS fits of N-doped carbon powders) and on adatoms' sites and magnetism (5 of 6 right, but not Co's site).", "known_errors": "The search can miss a lower path or minimum. A second one, with other random starts and twice the effort, moved 5 of 58 random cases' barriers by over 0.1 eV: one down by 0.4 eV (53%), and four up by 8 to 14%. Another learned potential led DFT to a barrier over 0.1 eV lower in 2 of 27 (by 4 to 5%), and to such a deeper minimum in 1 of 28 (by 7% of its binding). Cells about twice as large moved 10 barriers by 0.05 eV on average (1.5% of their mean, but 45% of the smallest), and their binding energies by up to 7%, though the cases that depend most on the k-mesh weren't among them. In 4 cases VASP, on the same structures, differed by up to 0.02 eV in the barrier (at most 8%) and up to 0.13 eV in the binding energy (29% of that one).", "definitions": "A minimum counts if the guest has pulled none of the sheet's atoms from its place and lies within 3.7 Å of the defect's axis, or else only where no other was found. A landing is the lowest such one that an atom dropped from that side relaxed into, which can lie within the sheet, or at which the proposed paths stopped at over 3.2 Å from the middle on that side, if the way from there has the same top. A barrier is the path's top over that landing, so it leaves out the energy to get away again afterwards. The binding energy is the free atom's and the empty sheet's, less that of the deepest minimum that counts, which needn't lie on the path. A height is over the sheet's middle plane, as that lies about the atom. The solid metal is bcc Ta. An atom is out of its place if it has lost over half of its bonds or, except at a landing, if the guest has taken its site. Such exchanges weren't searched for, and can lie much deeper.", "doubts": ["Some of these results are doubtful; see the notes after them."], "empty_sheet": {"cell": "In32Se31", "unstrained_lattice_constant_A": 4.007, "faces_are_alike": false, "widest_straight_channel_radius_to_the_nuclei_A": 2.16, "cell_moment_muB": {"r²SCAN+rVV10": 0.0, "HSE06+rVV10": 0.0, "rev-vdW-DF2": 0.0, "RPBE": 0.0}, "highest_filled_and_lowest_empty_level_from_the_upper_vacuum_eV": {"r²SCAN+rVV10": [-5.92, -4.2], "HSE06+rVV10": [-6.11, -4.07]}, "about": "This is the lowest form that was found from starts near the plain cut. One whose atoms have hopped to other sites could be lower.", "largest_move_as_the_opening_relaxed_A": 0.35}, "free_atom_moment_muB": {"r²SCAN+rVV10": 3.0, "HSE06+rVV10": 3.0, "rev-vdW-DF2": 3.0, "RPBE": 3.0}, "outcome": "A trap lies on the path, out of which the atom has to climb about 0.9 eV in r²SCAN+rVV10, more than the barrier from above. On the way from below the atom meets a trap, out of which it has to climb about 0.9 eV in r²SCAN+rVV10, more than the barrier from that side.", "energies": {"barrier_from_above_eV": {"r²SCAN+rVV10": 0.51, "HSE06+rVV10": 0.39, "rev-vdW-DF2": 0.36, "RPBE": 0.51}, "barrier_from_below_eV": {"r²SCAN+rVV10": 0.55, "HSE06+rVV10": 0.36, "rev-vdW-DF2": 0.79, "RPBE": 0.99}, "binding_energy_eV": {"HSE06+rVV10": 5.1, "rev-vdW-DF2": 5.04, "RPBE": 4.18}, "top_over_the_free_atom_eV": {"r²SCAN+rVV10": -4.06, "HSE06+rVV10": -4.07, "rev-vdW-DF2": -4.21, "RPBE": -3.36}, "top_over_the_deepest_minimum_eV": {"HSE06+rVV10": 1.03, "rev-vdW-DF2": 0.83, "RPBE": 0.82}, "top_over_the_solid_metal_eV": {"r²SCAN+rVV10": 4.25}}, "landing_from_above": {"height_A": 3.04, "nearest_neighbours_A": {"Se": [2.46, 2.46], "In": [2.8, 2.8, 3.02]}, "guest_hirshfeld_moment_muB": 0.92, "guest_bader_charge_e": 0.99, "sheet_bonds_opened": ["In–Se from 2.68 to 3.49 Å", "In–Se from 2.68 to 3.50 Å"], "largest_move_of_a_sheet_atom_A": 0.7, "cell_moment_muB": {"r²SCAN+rVV10": 1.0, "HSE06+rVV10": 1.0, "rev-vdW-DF2": 1.0, "RPBE": 1.0}, "highest_filled_and_lowest_empty_level_from_the_upper_vacuum_eV": {"r²SCAN+rVV10": [-5.39, -4.33], "HSE06+rVV10": [-5.55, -4.2]}}, "landing_from_below": {"height_A": -2.91, "nearest_neighbours_A": {"Se": [2.45, 2.52, 2.52], "In": [2.78, 2.78, 2.93]}, "guest_hirshfeld_moment_muB": 0.56, "guest_bader_charge_e": 1.22, "sheet_bonds_opened": ["In–Se from 2.65 to 3.22 Å", "In–Se from 2.65 to 3.36 Å", "In–Se from 2.65 to 3.21 Å", "In–Se from 2.65 to 3.36 Å"], "largest_move_of_a_sheet_atom_A": 0.69, "cell_moment_muB": {"r²SCAN+rVV10": 1.0, "HSE06+rVV10": 1.0, "rev-vdW-DF2": 1.0, "RPBE": 1.0}, "highest_filled_and_lowest_empty_level_from_the_upper_vacuum_eV": {"r²SCAN+rVV10": [-5.26, -4.46], "HSE06+rVV10": [-5.46, -4.37]}}, "deepest_minimum": {"nearest_neighbours_A": {"In": [2.64, 2.64, 2.92, 2.92, 3.19], "Se": [2.75, 2.75]}, "guest_hirshfeld_moment_muB": 0.66, "guest_bader_charge_e": 0.88, "largest_move_of_a_sheet_atom_A": 0.95, "cell_moment_muB": {"r²SCAN+rVV10": 1.0, "HSE06+rVV10": 1.0, "rev-vdW-DF2": 1.0, "RPBE": 1.0}, "highest_filled_and_lowest_empty_level_from_the_upper_vacuum_eV": {"r²SCAN+rVV10": [-5.35, -4.54], "HSE06+rVV10": [-5.58, -4.39]}}, "top_of_the_path": {"height_A": -0.55, "nearest_neighbours_A": {"Se": [2.64, 2.88], "In": [2.76, 2.8, 2.82, 2.83, 2.89, 2.99]}, "guest_hirshfeld_moment_muB": 0.64, "guest_bader_charge_e": 0.86, "largest_move_of_a_sheet_atom_A": 0.91, "cell_moment_muB": {"r²SCAN+rVV10": 1.0, "HSE06+rVV10": 1.0, "rev-vdW-DF2": 1.0, "RPBE": 1.0}, "highest_filled_and_lowest_empty_level_from_the_upper_vacuum_eV": {"r²SCAN+rVV10": [-5.28, -4.6], "HSE06+rVV10": [-5.51, -4.41]}, "energy_of_bending_the_sheet_alone_eV": 3.18}, "lower_minimum_with_an_atom_of_the_sheet_out_of_its_place": {"height_A": 1.54, "from_the_axis_A": 3.19, "nearest_neighbours_A": {"Se": [2.44, 2.44], "In": [2.67, 2.87]}, "sheet_bonds_opened": ["In–Se from 2.68 to 3.90 Å", "In–Se from 2.68 to 3.91 Å"], "sheet_bonds_made": ["In–In from 3.41 to 2.76 Å", "In–In from 3.40 to 2.76 Å"]}, "path": {"about": "From above to below, in r²SCAN+rVV10, without the finer mesh. Energies count from the landing from above, and the images' include the smearing's entropy.", "steps": [{"minimum_eV": 0.0, "height_A": 3.04, "nearest_neighbours_A": {"Se": [2.46, 2.46], "In": [2.8, 2.8, 3.02]}}, {"hop": "climbed", "top_eV": 0.2, "images_height_A": [3.04, 3.05, 3.05, 3.05, 3.02], "images_eV": [0.0, 0.04, 0.12, 0.2, 0.11], "images_cell_moment_muB": [1.0, 1.0, 1.0, 1.0, 1.0]}, {"minimum_eV": 0.11, "height_A": 3.02, "nearest_neighbours_A": {"Se": [2.62, 2.62], "In": [2.76, 2.76, 3.08]}}, {"hop": "climbed", "top_eV": 0.2, "images_height_A": [3.02, 3.05, 3.04, 3.0, 2.84, 3.03], "images_eV": [0.11, 0.2, 0.01, 0.07, -0.06, -0.33], "images_cell_moment_muB": [1.0, 1.0, 1.0, 1.0, 1.0, 1.0], "its_dips_relaxed": [{"minimum_eV": 0.0, "height_A": 3.04, "nearest_neighbours_A": {"Se": [2.46, 2.46], "In": [2.8, 2.8, 3.03]}}]}, {"minimum_eV": -0.33, "height_A": 3.03, "nearest_neighbours_A": {"Se": [2.32, 2.49], "In": [2.76, 2.78, 3.24]}}, {"hop": "climbed", "top_eV": 0.11, "images_height_A": [3.03, 2.98, 2.89, 2.79, 2.53, 2.4, 2.29, 1.97, 1.88], "images_eV": [-0.33, -0.3, -0.21, -0.1, 0.06, 0.11, 0.1, -0.05, -0.08], "images_cell_moment_muB": [1.0, 1.0, 1.0, 1.0, 1.0, 1.0, 1.0, 1.0, 1.0]}, {"minimum_eV": -0.08, "height_A": 1.88, "nearest_neighbours_A": {"Se": [2.34, 2.52], "In": [2.78, 2.78, 2.98, 3.07]}}, {"hop": "climbed", "top_eV": 0.12, "images_height_A": [1.88, 1.8, 1.77, 1.89, 1.54, 1.19], "images_eV": [-0.08, -0.07, 0.04, 0.12, 0.1, -0.46], "images_cell_moment_muB": [1.0, 1.0, 1.0, 1.0, 1.0, 1.0]}, {"minimum_eV": -0.46, "height_A": 1.19, "nearest_neighbours_A": {"In": [2.64, 2.64, 2.92, 2.92, 3.19], "Se": [2.75, 2.75]}}, {"hop": "climbed", "top_eV": 0.03, "images_height_A": [1.19, 1.19, 1.15, 0.86, 0.44, 0.16], "images_eV": [-0.46, -0.37, -0.22, 0.03, -0.03, -0.39], "images_cell_moment_muB": [1.0, 1.0, 1.0, 1.0, 1.0, 1.0]}, {"minimum_eV": -0.39, "height_A": 0.16, "nearest_neighbours_A": {"Se": [2.58, 2.77], "In": [2.77, 2.85, 2.85, 2.88, 2.94, 3.08]}}, {"hop": "climbed", "top_eV": 0.43, "images_height_A": [0.16, -0.07, -0.55, -0.84, -1.4, -1.82, -2.0, -2.9, -3.1], "images_eV": [-0.39, -0.2, 0.43, 0.15, 0.27, 0.16, 0.04, -0.26, -0.49], "images_cell_moment_muB": [1.0, 1.0, 1.0, 1.0, 1.0, 1.0, 1.0, 1.0, 1.0], "its_dips_relaxed": [{"minimum_eV": 0.11, "height_A": -0.91, "nearest_neighbours_A": {"In": [2.71, 2.73, 2.81, 2.87, 2.9], "Se": [2.82, 2.85, 2.91]}}]}, {"minimum_eV": -0.49, "height_A": -3.1, "nearest_neighbours_A": {"Se": [2.27, 2.52, 2.52], "In": [2.81, 2.81, 3.19]}}, {"hop": "climbed", "top_eV": -0.0, "images_height_A": [-3.1, -3.08, -3.09, -2.99, -2.91], "images_eV": [-0.49, -0.44, -0.28, 0.0, -0.21], "images_cell_moment_muB": [1.0, 1.0, 1.0, 1.0, 1.0]}, {"minimum_eV": -0.21, "height_A": -2.91, "nearest_neighbours_A": {"Se": [2.45, 2.52, 2.52], "In": [2.78, 2.78, 2.93]}}], "crosses_this_far_from_the_axis_A": 2.3}, "structures": {"about": "Cartesian positions in Å, from r²SCAN+rVV10, of the guest and of 24 of the sheet's atoms about its way.", "cell": [[16.03, 0.0, 0.0], [-8.015, 13.882, 0.0], [0.0, 0.0, 19.0]], "empty": ["In -1.70 0.98 1.35", "In -1.94 1.12 -1.46", "Se 0.00 0.00 -2.88", "Se -1.94 3.34 2.62", "Se -2.00 3.47 -2.66", "In 0.00 -1.97 1.35", "In 0.00 -2.24 -1.46", "Se 1.92 -3.35 2.62", "Se 2.01 -3.47 -2.66", "In 1.70 0.98 1.35", "In 1.94 1.12 -1.46", "Se 3.86 0.01 2.62", "Se 4.01 0.00 -2.66", "Se 1.94 3.34 2.62", "Se 2.00 3.47 -2.66", "In 4.00 -2.31 1.38", "In 4.02 -2.32 -1.40", "Se -3.86 0.01 2.62", "Se -4.01 0.00 -2.66", "In -1.97 -5.74 1.42", "In -4.00 -2.31 1.38", "In -4.02 -2.32 -1.40", "Se -1.92 -3.35 2.62", "Se -2.01 -3.47 -2.66"], "landing_from_above": ["Ta -2.01 -1.16 3.09", "In -1.52 0.95 1.31", "In -1.75 1.22 -1.46", "Se 0.12 0.07 -2.93", "Se -1.98 3.32 2.57", "Se -1.98 3.52 -2.75", "In 0.07 -1.79 1.32", "In 0.18 -2.13 -1.46", "Se 1.89 -3.38 2.57", "Se 2.06 -3.48 -2.75", "In 1.73 1.00 1.23", "In 2.11 1.22 -1.56", "Se 3.85 0.01 2.55", "Se 4.13 -0.01 -2.81", "Se 1.93 3.33 2.55", "Se 2.05 3.58 -2.81", "In 3.94 -2.32 1.32", "In 4.04 -2.29 -1.47", "Se -4.28 -0.20 3.13", "Se -3.90 0.03 -2.56", "In -2.02 -5.80 1.49", "In -4.21 -2.43 1.44", "In -3.96 -2.28 -1.35", "Se -2.32 -3.60 3.13", "Se -1.92 -3.39 -2.56"], "landing_from_below": ["Ta -1.92 -1.11 -2.99", "In -1.67 1.28 1.62", "In -1.84 0.98 -1.17", "Se 0.15 0.08 -3.54", "Se -1.96 3.58 2.89", "Se -2.01 3.33 -2.52", "In 0.27 -2.08 1.62", "In -0.06 -2.08 -1.17", "Se 2.12 -3.49 2.89", "Se 1.88 -3.41 -2.52", "In 1.47 0.85 1.42", "In 1.80 1.04 -1.51", "Se 3.85 0.04 2.55", "Se 3.98 -0.03 -2.62", "Se 1.97 3.32 2.55", "Se 1.96 3.47 -2.62", "In 4.04 -2.34 1.47", "In 3.97 -2.34 -1.32", "Se -3.84 0.04 2.68", "Se -4.24 -0.15 -3.22", "In -1.94 -5.64 1.34", "In -3.91 -2.26 1.41", "In -4.07 -2.35 -1.41", "Se -1.88 -3.35 2.68", "Se -2.26 -3.60 -3.23"], "deepest_minimum": ["Ta -1.31 -0.76 1.14", "In -1.56 1.77 1.87", "In -1.84 0.79 -1.28", "Se 0.04 0.03 -3.07", "Se -2.00 3.95 3.01", "Se -2.03 3.28 -2.42", "In 0.75 -2.24 1.87", "In -0.23 -1.99 -1.28", "Se 2.42 -3.71 3.01", "Se 1.83 -3.40 -2.42", "In 1.45 0.84 1.19", "In 1.92 1.11 -1.59", "Se 3.77 0.01 2.52", "Se 4.04 -0.06 -2.68", "Se 1.90 3.26 2.52", "Se 1.97 3.53 -2.68", "In 4.17 -2.35 1.44", "In 3.96 -2.33 -1.35", "Se -3.74 -0.18 2.30", "Se -3.99 0.02 -2.77", "In -1.96 -5.72 1.32", "In -4.25 -2.45 1.03", "In -4.12 -2.38 -1.74", "Se -2.02 -3.15 2.30", "Se -1.98 -3.46 -2.77"], "top_of_the_path": ["Ta -1.73 -1.23 -0.50", "In -2.21 0.83 1.36", "In -2.60 1.13 -1.80", "Se -0.12 -0.03 -2.22", "Se -1.99 3.23 2.48", "Se -2.05 3.48 -2.76", "In 0.08 -1.55 1.73", "In 0.53 -2.64 -1.21", "Se 2.02 -3.39 2.54", "Se 2.27 -3.60 -2.76", "In 1.88 0.79 1.77", "In 2.04 1.16 -1.07", "Se 4.17 -0.09 2.80", "Se 3.89 -0.02 -2.62", "Se 1.97 3.32 2.73", "Se 2.02 3.36 -2.61", "In 4.14 -2.34 1.43", "In 4.18 -2.32 -1.37", "Se -4.24 0.15 2.96", "Se -4.52 0.18 -3.39", "In -1.94 -5.66 1.54", "In -3.82 -2.03 1.48", "In -4.14 -1.91 -1.75", "Se -1.84 -3.31 2.76", "Se -1.90 -3.37 -2.42"]}, "notes_on_the_results": {"doubts": ["The finer k-mesh moved r²SCAN+rVV10's barrier from 0.43 to 0.51 eV, so it probably depends on the cell's size too."]}, "run_times": ["relaxation with r²SCAN+rVV10 in our DFT code (4 atoms): 9 s on 8 vCPUs (AMD EPYC).", "starting structures, relaxed by the learned potential PET-MAD-S 1.6 (63 atoms): 28 s on 4 vCPUs (AMD EPYC).", "r²SCAN+rVV10 relaxations in our DFT code, with searches for lower electronic states, 26 runs (63 to 64 atoms): 47 to 1,776 s each on 16 vCPUs (AMD EPYC, Intel Xeon).", "a search for resting places and paths, by the learned potential PET-MAD-S 1.6 (64 atoms): 1,248 s on 8 vCPUs (AMD EPYC).", "r²SCAN+rVV10 climbing elastic band in our DFT code, with a search for lower electronic states at its top, 7 runs (64 atoms): 889 to 2,889 s each on 16 vCPUs (AMD EPYC, Intel Xeon).", "single points in our DFT code, with searches for lower electronic states, by r²SCAN+rVV10, rev-vdW-DF2, RPBE, 7 runs (1 to 64 atoms): 84 to 1,225 s each on 16 vCPUs (AMD EPYC, Intel Xeon, Intel Xeon 6975P-C).", "HSE06+rVV10 single point in our DFT code, started from r²SCAN+rVV10's, with searches for lower electronic states, 4 runs (64 atoms): 32 to 48 s each on one H100.", "single points in our DFT code, with searches for lower electronic states, by r²SCAN+rVV10 (63 atoms): 532 s on 16 vCPUs (Intel Xeon).", "HSE06+rVV10 single point in our DFT code, started from r²SCAN+rVV10's, with searches for lower electronic states, 2 runs (1 to 63 atoms): 16 to 25 s each on one H200.", "r²SCAN+rVV10 relaxation of the solid metal in our DFT code (1 atoms): 20 s on 8 vCPUs (AMD EPYC)."]}